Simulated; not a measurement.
{"title": "Dissociative adsorption, on bare Mo(110): N₂H₄ dissociates at its N–N bond", "sort": "dissociative adsorption", "process": "Steps of this sort occur in chemical vapour and atomic layer deposition. These molecules and this surface are one of many combinations that were calculated for comparison, and need not be a working process.", "equation": "N₂H₄ → NH₂* + NH₂*", "notation": "A star marks what is bound to the surface.", "surface": "bare Mo(110)", "molecules": ["N₂H₄, hydrazine"], "series": [{"series": "on several surfaces: N₂H₄ dissociates at its N–N bond", "what_changes": "the surface", "here": "bare Mo(110)"}], "method": {"slab": "The slab was cut from the bulk crystal, with 4 atomic layers. The lowest 2 are held at the bulk's places. The cell has r²SCAN+rVV10's own lattice constants. For this record DFT relaxed all but the 32 held atoms of the slab's 64 (Mo₆₄), in a periodic cell of 10.89 by 10.89 Å at 109° (1.12 nm²) that is 22.5 Å high.", "dft": "Plane-wave PAW DFT in our DFT code, with a cutoff of 510 eV (around which the plane waves fade out), a 3×3 mesh of k-points centred on Γ, Gaussian smearing of 0.2 eV and a dipole correction. Each gas is one molecule in a box, at the same cutoff. Structures were converged on r²SCAN+rVV10's own forces, to 0.03 eV/Å unless a doubt says otherwise, by our optimiser, in which a learned potential only chooses the next point. Each energy is then a single point with a search for lower electronic states, magnetic ones included. The values in rev-vdW-DF2 and RPBE are such single points on r²SCAN+rVV10's structures, and not those methods' own minima or saddles. RPBE has no dispersion term, so can put a state that dispersion binds, as it does a large adsorbed molecule, far too high.", "search": "Paths were searched with the potential PET-MAD (PET-MAD-S 1.6, learned from r²SCAN without spin), with D3(BJ) added. From 2 choices of reacting atoms it relaxed 212 poses with the bonds half made, tried to climb from 30 of them to saddles, and drove the bonds from 20 other starts, and found 25 paths, repeats included. The choices were of these sorts: over one Mo atom; with the molecule's N brought to a Mo atom bonded to ten Mo, and its N to a Mo atom bonded to ten Mo. A second learned potential made 128 further searches for saddles and relaxed 200 poses of the adsorbed gas. 3 of the lowest paths were then tried in DFT. The record gives one that runs downhill from the gas if there is one, and otherwise the lowest, preferring those without side reactions. Each saddle has a negative curvature in DFT, and was followed down on both sides. A lower path, or another reaction altogether, may exist. Any barrier between the gas and the path's start wasn't searched for in DFT.", "zero_point_terms": "They are harmonic, from the vibrations of 8 atoms at and around the reacting bonds, with all the others held. Each is for r²SCAN+rVV10's own states, and needn't suit a method whose value is between others.", "warnings": "The optimiser's points go through the program's interface for dynamics, which can warn of a trajectory's energy whenever the search jumps to an unrelated structure. A real change of electronic state at a given structure shows against its single point, and is then listed as a doubt."}, "known_errors": ["This sort of step missed our check against measurements. Against 10 barriers from the gas to the dissociation of H₂, CH₄ and NH₃ on elemental metals, derived from experiments, r²SCAN+rVV10 was off by 0.34 eV on average (55% of their mean size), and too low in 9. Of 24 differences over 0.3 eV between those cases, r²SCAN+rVV10 had the right sign in 24, and was off by 0.26 eV (35%) on average. Most of the references are for a rigid face, where ours relaxes. That of H₂ on Ru is on the way in from the gas, where ours is a later saddle. No precursor was checked.", "In 97 random steps of this kind, searched with one potential, a second search with twice the tries found a path more than 0.1 eV lower, or one with no barrier, in 16, where barriers averaged 0.9 eV. Three slower ones hadn't ended, and neither search can find a mechanism that wasn't among its routes.", "On our structures, mostly of non-metals, VASP's single points repeated 133 of r²SCAN+rVV10's barriers to 0.008 eV on average (1% of their mean size), and 159 reaction energies to 0.012 eV (1%). A finer k-mesh moved such values by under 0.01 eV on average (under 1%), and by 0.17 eV at most.", "Energies are electronic ones, extrapolated to no smearing, with no zero-point, thermal or entropy terms and no spin–orbit coupling. They hold for this slab and coverage, and the slab's size wasn't varied for this case."], "reacting_bonds": {"site_and_mechanism": "with the molecule's N brought to a Mo atom bonded to ten Mo, and its N to a Mo atom bonded to ten Mo", "bonds_to_break": ["N65–N66"], "pairs_that_the_search_drew_together": ["N65–Mo52", "N66–Mo64"]}, "outcome": "One saddle was found on the path.", "values": [{"quantity": "barrier", "definition": "The energy of the saddle less that of the path's start.", "eV": {"r²SCAN+rVV10": 0.4, "rev-vdW-DF2": 0.28, "RPBE": 0.28}, "agreement": "The slab's 2 methods with dispersion span 0.12 eV, or 30% of r²SCAN+rVV10's value.", "zero_point_term_to_add_eV": {"r²SCAN+rVV10": -0.12}}, {"quantity": "saddle's energy from the gas", "definition": "The energy of the saddle less that of the reactants apart. It's negative where the saddle lies below the gas's level.", "eV": {"r²SCAN+rVV10": -1.49, "rev-vdW-DF2": -1.45, "RPBE": -0.64}, "agreement": "The slab's 2 methods with dispersion agree on the sign, and span 0.04 eV, or 3% of r²SCAN+rVV10's value. RPBE, without dispersion, has the same sign as r²SCAN+rVV10.", "zero_point_term_to_add_eV": {"r²SCAN+rVV10": -0.04}}, {"quantity": "reverse barrier", "definition": "The energy of the saddle less that of the path's end.", "eV": {"r²SCAN+rVV10": 3.12, "rev-vdW-DF2": 2.88, "RPBE": 2.79}, "agreement": "The slab's 2 methods with dispersion span 0.24 eV, or 8% of r²SCAN+rVV10's value.", "zero_point_term_to_add_eV": {"r²SCAN+rVV10": 0.0}}, {"quantity": "adsorption energy", "definition": "The energy of the path's start less that of the reactants apart. It's negative where the gas binds, before it reacts. Only places near the reacting sites were searched.", "eV": {"r²SCAN+rVV10": -1.89, "rev-vdW-DF2": -1.74, "RPBE": -0.92}, "agreement": "The slab's 2 methods with dispersion agree on the sign, and span 0.15 eV, or 8% of r²SCAN+rVV10's value. RPBE, without dispersion, has the same sign as r²SCAN+rVV10.", "zero_point_term_to_add_eV": {"r²SCAN+rVV10": 0.08}}, {"quantity": "reaction energy", "definition": "The energy of the path's end less that of the reactants apart. It's negative where the step releases energy. The product is the minimum in which this path ends, and may not be the lowest.", "eV": {"r²SCAN+rVV10": -4.61, "rev-vdW-DF2": -4.34, "RPBE": -3.44}, "agreement": "The slab's 2 methods with dispersion agree on the sign, and span 0.27 eV, or 6% of r²SCAN+rVV10's value. RPBE, without dispersion, has the same sign as r²SCAN+rVV10.", "zero_point_term_to_add_eV": {"r²SCAN+rVV10": -0.04}}, {"quantity": "reaction energy to the lowest product found", "definition": "The same equation's energy, to the lowest product of a separate search over sites and conformers, which a learned potential proposed and DFT relaxed. No path to that product was calculated. This case's series take this value. Its route or site, before it relaxed: over one Mo atom. In it N65 is bonded to H67, H68, Mo64 and Mo52; N66 is bonded to H70, H69, Mo53 and Mo49.", "eV": {"r²SCAN+rVV10": -4.68, "rev-vdW-DF2": -4.39, "RPBE": -3.45}, "agreement": "The slab's 2 methods with dispersion agree on the sign, and span 0.29 eV, or 6% of r²SCAN+rVV10's value. RPBE, without dispersion, has the same sign as r²SCAN+rVV10."}], "rate_constants": {"about": "log₁₀ of rates in s⁻¹ over one saddle at one site, by harmonic transition-state theory. Each takes its method's energies, and r²SCAN+rVV10's quantum vibrations of the atoms that the zero-point terms cover, with those under 50 cm⁻¹ raised to that. The spread is that of the methods with dispersion. It isn't the whole error, since tunnelling, other paths, anharmonic motion and the other atoms' entropy are left out. None is given where a barrier is too low for the theory, or from a molecule that the method binds by under 3kT. They haven't been checked against measurements, and aren't rates of growth or etching.", "tables": [{"of": "From the path's start over the saddle. The molecule can desorb instead, so this doesn't rank gases by how readily they react.", "rates": [{"celsius": 100, "log10_per_second": {"r²SCAN+rVV10": 9.3, "rev-vdW-DF2": 10.8, "RPBE": 10.9}, "spread_in_decades": 1.5}, {"celsius": 200, "log10_per_second": {"r²SCAN+rVV10": 10.2, "rev-vdW-DF2": 11.4, "RPBE": 11.5}, "spread_in_decades": 1.2}, {"celsius": 300, "log10_per_second": {"r²SCAN+rVV10": 10.8, "rev-vdW-DF2": 11.8, "RPBE": 11.8}, "spread_in_decades": 1.0}, {"celsius": 400, "log10_per_second": {"r²SCAN+rVV10": 11.2, "rev-vdW-DF2": 12.1, "RPBE": 12.1}, "spread_in_decades": 0.9}]}, {"of": "Backwards from the path's end over the saddle.", "rates": [{"celsius": 100, "log10_per_second": {"r²SCAN+rVV10": -29.0, "rev-vdW-DF2": -25.7, "RPBE": -24.5}, "spread_in_decades": 3.3}, {"celsius": 200, "log10_per_second": {"r²SCAN+rVV10": -20.0, "rev-vdW-DF2": -17.5, "RPBE": -16.5}, "spread_in_decades": 2.5}, {"celsius": 300, "log10_per_second": {"r²SCAN+rVV10": -14.2, "rev-vdW-DF2": -12.1, "RPBE": -11.3}, "spread_in_decades": 2.1}, {"celsius": 400, "log10_per_second": {"r²SCAN+rVV10": -10.1, "rev-vdW-DF2": -8.3, "RPBE": -7.6}, "spread_in_decades": 1.8}]}]}, "states": {"about": "All of these are r²SCAN+rVV10's, unless a key names another method. An atom's number is its place in the cell, and a bonded neighbour is any atom within about 1.3 times the sum of the covalent radii, which at a saddle can be a mere contact. Energies count from the surface before the step, with any arriving gas far away. An imaginary wavenumber is from DFT's curvature along a direction that the optimiser's model gave, so its size is a lower limit. Stiff vibrations are the harmonic ones above 1300 cm⁻¹, of the atoms around the reacting bonds alone. Where a molecule has no bound empty level, its LUMO is a state of its box. A d band's centre is taken from 10 eV below the Fermi level to 5 eV above. The dipole is the whole cell's, and is positive where its positive end is on top.", "in_order": [{"state": "the surface before the step", "is": "a minimum", "bonded_neighbours_Å": {"Mo52": "10 Mo at 2.65 to 3.14", "Mo64": "10 Mo at 2.65 to 3.15"}, "bader_charges_e": {"Mo52": -0.07, "Mo64": -0.07}, "work_function_eV": 4.74, "d_band_centres_from_the_fermi_level_eV": {"Mo52": -0.34, "Mo64": -0.34}, "dipole_e_Å": 0.08}, {"state": "the arriving gas", "is": "a molecule of N₂H₄", "lengths_Å": {"N65–N66": 1.43}, "stiff_vibrations_per_cm": [1305, 1338, 1673, 1686, 3441, 3453, 3547, 3556], "bonded_neighbours_Å": {"N65": "H68 1.01, H67 1.02, N66 1.43", "N66": "H69 1.01, H70 1.02, N65 1.43"}, "bader_charges_e": {"N65": -0.69, "N66": -0.69}, "homo_lumo_gap_eV": {"r²SCAN+rVV10": 5.77}}, {"state": "the path's start", "is": "a minimum", "energy_eV": -1.89, "lengths_Å": {"N65–N66": 1.46, "N65–Mo52": 2.29, "N66–Mo64": 2.29}, "stiff_vibrations_per_cm": [1371, 1587, 1596, 3367, 3373, 3461, 3467], "bonded_neighbours_Å": {"Mo52": "N65 2.29, 10 Mo at 2.68 to 3.19", "Mo64": "N66 2.29, 10 Mo at 2.67 to 3.19", "N65": "H67 1.02, H68 1.02, N66 1.46, Mo52 2.29", "N66": "H70 1.02, H69 1.02, N65 1.46, Mo64 2.29"}, "bader_charges_e": {"Mo52": 0.15, "Mo64": 0.15, "N65": -0.78, "N66": -0.78, "sum over the atoms from the gas": 0.05}, "work_function_eV": 3.61, "dipole_e_Å": 0.77}, {"state": "the saddle", "is": "a saddle", "energy_eV": -1.49, "lengths_Å": {"N65–N66": 1.81, "N65–Mo52": 2.15, "N66–Mo64": 2.16}, "imaginary_wavenumber_per_cm": 606, "stiff_vibrations_per_cm": [1482, 1511, 3419, 3423, 3529, 3530], "bonded_neighbours_Å": {"Mo52": "N65 2.15, 10 Mo at 2.66 to 3.19", "Mo64": "N66 2.16, 10 Mo at 2.66 to 3.19", "N65": "H68 1.02, H67 1.02, N66 1.81, Mo52 2.15", "N66": "H69 1.02, H70 1.02, N65 1.81, Mo64 2.16"}, "bader_charges_e": {"Mo52": 0.24, "Mo64": 0.24, "N65": -0.91, "N66": -0.91, "sum over the atoms from the gas": -0.24}, "work_function_eV": 3.75, "dipole_e_Å": 0.68}, {"state": "the path's end", "is": "a minimum", "energy_eV": -4.61, "lengths_Å": {"N65–N66": 4.42, "N65–Mo52": 2.17, "N66–Mo64": 2.17}, "stiff_vibrations_per_cm": [1541, 1545, 3428, 3430, 3507, 3507], "bonded_neighbours_Å": {"Mo52": "N65 2.17, 10 Mo at 2.68 to 3.17", "Mo64": "N66 2.17, 10 Mo at 2.68 to 3.17", "N65": "H67 1.02, H68 1.02, Mo51 2.17, Mo52 2.17", "N66": "H70 1.02, H69 1.02, Mo61 2.17, Mo64 2.17"}, "bader_charges_e": {"Mo52": 0.27, "Mo64": 0.27, "N65": -1.28, "N66": -1.28, "sum over the atoms from the gas": -1.09}, "work_function_eV": 4.1, "dipole_e_Å": 0.47, "other_bonds_since_the_reactants": "Mo51–N65 and Mo61–N66 formed"}]}, "structures": {"about": "Positions in Å of the reacting groups and the atoms that hold them, with the vacuum along +z. The slab is periodic in its plane, so two bonded atoms may be printed a cell apart. The minima and saddles are r²SCAN+rVV10's.", "the path's start": "Mo51 5.44 -0.01 12.59; Mo52 4.58 2.53 12.67; Mo61 0.92 5.14 12.59; Mo64 1.77 2.60 12.67; N65 3.88 2.75 14.85; N66 2.47 2.39 14.85; H67 3.93 3.75 15.08; H68 4.39 2.23 15.55; H69 1.95 2.92 15.55; H70 2.41 1.39 15.08", "the saddle": "Mo51 5.44 -0.03 12.58; Mo52 4.57 2.55 12.70; Mo61 0.91 5.16 12.58; Mo64 1.78 2.59 12.70; N65 4.08 2.57 14.80; N66 2.27 2.57 14.80; H67 4.33 3.37 15.37; H68 4.29 1.72 15.32; H69 2.06 3.42 15.32; H70 2.02 1.76 15.38", "the path's end": "Mo51 5.48 0.02 12.68; Mo52 4.52 2.56 12.67; Mo61 0.88 5.11 12.68; Mo64 1.84 2.57 12.67; N65 4.98 1.29 14.37; N66 1.38 3.85 14.36; H67 5.77 1.49 14.97; H68 4.18 1.06 14.96; H69 2.17 4.07 14.96; H70 0.59 3.64 14.97"}, "run_times": ["search for the step's paths with the learned potential PET-MAD and D3(BJ) (70 atoms): 996 s on 16 vCPUs (AMD EPYC).", "first guesses at the step's saddles with the learned potential PET-MAD and D3(BJ) (70 atoms): 122 s on 16 vCPUs (AMD EPYC).", "searches for saddles and their ends with a learned potential, and not DFT, 3 runs (70 atoms): 14 to 96 s each on one shared H100.", "turning groups about their bonds, with no energies: 1 s on 4 vCPUs (AMD EPYC).", "relaxations with a learned potential, and not DFT, 2 runs (70 atoms): 17 to 40 s each on one shared H100.", "checks of the proposed structures with the learned potential PET-MAD and D3(BJ), 2 runs (70 atoms): 15 to 46 s each on 8 vCPUs (AMD EPYC, Intel Xeon).", "r²SCAN+rVV10 relaxation in our DFT code, with the learned potential PET-MAD choosing the steps, 8 runs (64 to 70 atoms): 86 to 408 s each on 16 vCPUs (AMD EPYC, AMD EPYC 9755, Intel Xeon).", "r²SCAN+rVV10 single point in our DFT code, with a search for lower electronic states, 11 runs (64 to 70 atoms): 399 to 1,857 s each on 16 vCPUs (AMD EPYC, AMD EPYC 9755, AMD EPYC 9R45, Intel Xeon).", "r²SCAN+rVV10 relaxation of a molecule in our DFT code, with the learned potential PET-MAD choosing the steps (6 atoms): 12 s on 8 vCPUs (AMD EPYC).", "r²SCAN+rVV10 single point of a molecule in our DFT code, with a search for lower electronic states (6 atoms): 12 s on 8 vCPUs (AMD EPYC).", "r²SCAN+rVV10 search for saddles and their ends in our DFT code, with the learned potential PET-MAD choosing the steps (70 atoms): 1,527 s on 16 vCPUs (AMD EPYC).", "search for the lowest product with the learned potential PET-MAD and D3(BJ) (70 atoms): 177 s on 16 vCPUs (AMD EPYC).", "rev-vdW-DF2 single point in our DFT code, with a search for lower electronic states, 2 runs (64 to 70 atoms): 272 to 292 s each on 16 vCPUs (AMD EPYC).", "RPBE single point in our DFT code, with a search for lower electronic states, 2 runs (64 to 70 atoms): 269 to 344 s each on 16 vCPUs (AMD EPYC).", "rev-vdW-DF2 single point of a molecule in our DFT code, with a search for lower electronic states (6 atoms): 9 s on 8 vCPUs (AMD EPYC).", "RPBE single point of a molecule in our DFT code, with a search for lower electronic states (6 atoms): 5 s on 8 vCPUs (AMD EPYC).", "rev-vdW-DF2 single points on 3 structures in our DFT code, with a search for lower electronic states (70 atoms): 1,524 s on 16 vCPUs (Intel Xeon).", "RPBE single points on 3 structures in our DFT code, with a search for lower electronic states (70 atoms): 1,118 s on 16 vCPUs (AMD EPYC).", "r²SCAN+rVV10 force constants by finite differences in our DFT code, 4 runs (64 to 70 atoms): 481 to 3,422 s each on 16 vCPUs (AMD EPYC, AMD EPYC 9755, Intel Xeon).", "r²SCAN+rVV10 force constants by finite differences in our DFT code (6 atoms): 61 s on 8 vCPUs (AMD EPYC)."]}